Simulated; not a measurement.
{"formula": "LaRhCu", "space_group": "Imma", "property": "electric field gradients and quadrupole couplings", "method": {"name": "r²SCAN", "program": "dft", "known_error": "In our tests on 74 crystals, 83 quadrupole couplings of various elements lay typically 10% from the measured ones, and within 25% four times in five, though small ones can be far off."}, "notes": ["The gradients are for atoms at rest. Vzz is the tensor's principal value of largest size. A coupling is the size of eQVzz/h, for the isotope's tabulated quadrupole moment Q (Stone, IAEA, INDC(NDS)-0833, 2021)."], "caution": "Some of these results are doubtful; see the notes after them.", "structure": {"cell": {"a": 4.889, "b": 5.709, "c": 7.873}, "sites": [["La", "4e", 0, 0.25, 0.6194], ["Rh", "4a", 0, 0, 0], ["Cu", "4c", 0.25, 0.25, 0.25]], "relaxed_in": "r²SCAN", "starting_structure": "a calculated one from the Alexandria database"}, "values": {"sites": {"La": {"Vzz_1e21_V_per_m2": 4.57, "asymmetry": 0.46, "isotope": "139La", "quadrupole_coupling_size_MHz": 22.8, "highest_NQR_line_MHz": 4.77}, "Rh": {"Vzz_1e21_V_per_m2": -12.5, "asymmetry": 0.9}, "Cu": {"Vzz_1e21_V_per_m2": -4.83, "asymmetry": 0.75, "Vzz_axis": "at 45° to its shortest bond (to Cu)", "isotope": "63Cu", "quadrupole_coupling_size_MHz": 25.7, "highest_NQR_line_MHz": 14.0}}}, "ground_state": {"method": "r²SCAN", "program": "dft", "energy_above_hull_meV_per_atom": 60, "magnetic_order": "none"}, "notes_on_the_results": {"notes": ["By Löwdin's projections, Cu's d orbitals hold 9.70 electrons, and dxy + dx²−y² − (dxz + dyz)/2 − dz² is +0.02, with z along the axis of Vzz. These counts move charge from anions to cations, so they compare only between sites with like neighbours, and to about 0.03 electron. A positive imbalance makes Vzz more positive, but uneven p orbitals, which aren't counted, often outweigh it.", "At La and Rh, a coarser mesh of k-points may change the gradient by up to a quarter, or by 0.04 × 10²¹ V/m² where it is small.", "Where the asymmetry is near 1, Vzz's sign and axis say little."]}, "run_times": {"this_property": ["r²SCAN single point with electric field gradients (6 atoms, 3,888 k-points): 27 s on 16 vCPUs (AMD EPYC).", "r²SCAN single point with electric field gradients (6 atoms, 1,728 k-points): 42 s on 4 vCPUs (AMD EPYC).", "r²SCAN single point (6 atoms, 10×10×10 k-mesh): 26 s on 4 vCPUs (AMD EPYC).", "Together these used 12 vCPU-minutes."]}}